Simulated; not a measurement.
{"formula": "SrZnO2", "space_group": "Pnma", "property": "point defect", "of": {"defect": "Al on Zn's site"}, "method": {"name": "HSE06 supercell at one k-point, with the atoms relaxed from where r²SCAN left them after a search in PBEsol, and corrected for its size, with r²SCAN's changes of energy in a larger supercell of 192 atoms", "program": "VASP 6.6.1, with our DFT code for the band gap and the permittivities, and pydefect 0.10.1 for the correction", "known_error": "Twenty donors' levels were 0.13 eV from measured ones on average, but the eight deeper than 0.1 eV were 0.3 off and the worst 1.2; those tests had no larger supercell and no relaxation in the hybrid."}, "notes": ["Charges from +1 to −1 were calculated, in a supercell of 96 atoms whose images lie 11.6 Å apart. There, at one mean-value k-point, away from Γ, VASP relaxed twelve defect structures with PBEsol, and then, with r²SCAN, the best at each charge that the defect held. A relaxation stops, often at its first step in the second functional, once it is predicted to gain under 4 meV more in the first or 8 meV in the second, and that gain is counted. One that runs out of steps may have up to 50 meV left. The size correction (after Kumagai and Oba) uses a static permittivity of 12.0 to 15.2 by axis.", "Only the nearest neighbours are listed, so longer bonds may be left out.", "The remaining notes are on the crystal's structure and ground state.", "The gap in r²SCAN is typically 20 to 30% too narrow, by our tests."], "caution": "Some of these results are doubtful; see the notes after them.", "values": {"host_band_gap_eV": 3.83, "stable_charges": [1, 0], "further_charges_may_be_stable": true, "transition_levels": [{"charges": "+1/0", "above_valence_band_eV": 3.8, "below_conduction_band_eV": 0.03, "kind": "shallow donor"}]}, "structure": {"cell": {"a": 5.818, "b": 3.337, "c": 11.331}, "sites": [["Sr", "4c", 0.1924, 0.25, 0.131], ["Zn", "4c", 0.2934, 0.25, 0.8688], ["O", "4c", 0.0489, 0.25, 0.7418], ["O", "4c", 0.2619, 0.25, 0.4585]], "relaxed_in": "r²SCAN", "starting_structure": "a measured one from the Crystallography Open Database"}, "ground_state": {"method": "r²SCAN", "program": "our DFT code", "energy_above_hull_meV_per_atom": 0, "magnetic_order": "none"}, "notes_on_the_results": {"notes": ["VASP then relaxed the perfect cell and two of the defect's structures in HSE06, on the same lattice. The perfect cell's atoms moved by up to 0.02 Å, which gained 0.03 eV, and the defect's structures were given the same moves beforehand. The valence-band top is the perfect cell's highest level, moved by r²SCAN's step from its k-point to the true top. The gap of 3.83 eV is HSE06's by our DFT code on r²SCAN's structure, less the 0.01 eV by which relaxing narrowed it at the cell's k-point.", "With r²SCAN, VASP also relaxed the states that are stable or nearly so in a larger supercell, of 192 atoms whose images lie 15.1 Å apart, and corrected them likewise. That changed their energies by −0.01 eV at +1. HSE06 wasn't run in that cell, and its energies at those charges are given the same changes.", "As the Fermi level rises through the gap, the defect's charge goes from +1 to 0. (+1/0) is shallow: no deeper state of its electron was found, and a hydrogen-like model with a calculated band mass of 0.34 free-electron masses binds it by roughly 0.027 eV. No negative state was found to be stable in the gap.", "Counting from the valence-band top, the study from r²SCAN's energies, in HSE06's gap of 3.84 eV on r²SCAN's structure, has (+1/0) shallow, about 0.027 eV from the conduction-band bottom by a hydrogen-like model.", "At a charge of +1, it has 4 O at 1.77 to 1.80 Å, where Zn had 4 O at 1.95 to 2.03 Å.", "In HSE06 some of the charge is in a band at a charge of 0, so that state is left out.", "The defect's own relaxation in HSE06 gained 0.01 eV at +1.", "At a charge of −1 the extra electrons spread widely from each of the search's usual starting structures that settled in PBEsol, whose conduction band lies too low. So four distorted starting structures were relaxed again at a k-point where that band lies 0.54 eV higher. None gave a settled structure with those electrons localised in the gap. A DX centre isn't ruled out.", "These further numbers aren't settled. A state at a charge of 0 isn't counted, since some of the charge is in a band. If it is counted, then by HSE06's own states, at +1 and 0, (+1/0) lies 0.56 eV inside the conduction band. The energy of so spread an electron depends on the cell. At its one k-point, the perfect crystal's lowest empty level lies 0.80 eV above the conduction-band bottom, and the electron gains up to 0.10 eV by exchange with itself.", "A shallow level's depth isn't the hybrid's own, since the model takes its mass and permittivity from the study in r²SCAN. HSE06 often makes so wide a gap too narrow, by a few tenths of an eV or, in the widest, by over 2 eV, so levels may lie further from one edge or both than is given, and one just inside the true gap may be missed.", "The remaining notes are on the crystal's structure and ground state.", "Learned potentials relaxed some other structures of this formula and put them higher, and DFT didn't calculate them, so one may still be lower."]}, "run_times": {"this_property": ["Our DFT code, r²SCAN single point (16 atoms, 40 k-points): 11 s on 4 vCPUs (Intel Xeon 6975P-C).", "Our DFT code, HSE06 single point with band energies (16 atoms, 40 k-points, bands at 3 k-points): 47 s on 16 vCPUs (AMD EPYC 9R45).", "Our DFT code, r²SCAN single point with band energies (16 atoms, 135 k-points, bands at 4 k-points): 17 s on 4 vCPUs (Intel Xeon 6975P-C).", "Our DFT code, r²SCAN DFPT Γ-point phonons, permittivity and Born charges with their ground state (16 atoms, 64 k-points, further k-points of its own for the field's response): 5 s on one H100 GPU.", "pydefect, finite-size charge corrections, 13 runs: 2 to 3 s each on 4 vCPUs, summing to 27 s.", "Its runs, timed or not, include those on the perfect crystal, and the semilocal search for the defect's structures."]}}